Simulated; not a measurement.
{"formula": "K3Sm3NpS8", "space_group": "R-3m", "property": "band gap", "method": {"name": "HSE06, without phonons or spin–orbit coupling", "program": "Our DFT code (and our DFT code for the ground state's spin–orbit coupling)", "known_error": "We have no test on such magnets, and in our tests on four magnetic dioxides of actinides HSE06 missed the measured gap by 0.3 eV on average."}, "notes": ["Whether the gap is direct is judged in the zone of the magnetic cell, which is twice as large as the crystal's primitive cell and folds its bands.", "Real 4f levels can lie within the gap, and absorb light below it.", "Spin–orbit coupling, which is left out, splits a partly filled f shell, and may change this gap markedly.", "The remaining notes are on the crystal's structure and ground state.", "Sm is calculated as trivalent, with its 4f electrons held in the core, so their moment and levels are left out. Its PAW file is pslibrary's, regenerated with an added f projector that was set by agreement with VASP.", "Sm's empty 4f level may really lie below the conduction band, and narrow the gap.", "A partly filled 5f shell has several states in r²SCAN, and a calculation can end in one that is up to 0.1 eV per atom above the lowest, with another gap and another ranking of the magnetic orders.", "The ground state's moments on neptunium are the spins alone, without the orbital moments that spin–orbit coupling brings. The real moments on neptunium, and their order, may be quite different, or they may vanish.", "r²SCAN puts the filled 5f levels of neptunium too high and the empty ones too low, so the real gap may be much wider than r²SCAN's.", "r²SCAN+rVV10 can choose the wrong magnetic order, or give one to a crystal that really has none."], "caution": "Some of these results are doubtful; see the notes after them.", "values": {"band_gap_eV": 3.0, "gap_type": "indirect", "least_direct_gap_eV": 3.06, "band_gap_with_spin_orbit_eV": null}, "structure": {"cell": {"a": 8.16, "c": 22.044}, "sites": [["K", "9d", 0.5, 0, 0.5], ["Sm", "9e", 0.5, 0, 0], ["Np", "3a", 0, 0, 0], ["S", "6c", 0, 0, 0.2643], ["S", "18h", 0.1613, 0.8387, 0.0668]], "relaxed_in": "r²SCAN+rVV10", "starting_structure": "a calculated one from the Alexandria database"}, "ground_state": {"method": "r²SCAN+rVV10", "program": "Our DFT code, and our DFT code for spin–orbit coupling", "energy_above_hull_meV_per_atom": 15, "band_gap_eV": 1.49, "band_gap_with_spin_orbit_eV": 1.31, "magnetic_order_without_4f_moments": "antiferromagnetic", "kind_of_order_is_decided_in_this_method": false}, "notes_on_the_results": {"notes": ["HSE06's state is the lower of two that were found with the d or f orbitals filled differently, by 4 meV per atom.", "HSE06 with spin–orbit coupling isn't set up here for magnets. The change that the coupling makes in r²SCAN+rVV10 would leave a gap of 2.83 eV, but what it does to this partly filled shell there needn't hold in HSE06.", "The remaining notes are on the crystal's structure and ground state.", "The magnetic order is undecided, since the states that were compared may fill their orbitals differently.", "The earlier builds can't add it with PAW files that hold 4f electrons in the core. The runs started from the ground state's moments, but not from its filling of the f orbitals, and may have ended in another. The two runs' gaps are 1.39 eV with the coupling and 1.56 eV without it, and the gap that is given adds that change to the ground state's own. The run with the coupling was started afresh, and also from the state without it. The starts ended within 0.1 meV per atom of each other, and the first is given."]}, "run_times": {"this_property": ["Our DFT code, HSE06 single point with band energies, 2 runs (30 atoms, 8 k-points, bands at 5 k-points, spin-polarised): 15 to 16 min each on 32 vCPUs (Intel Xeon).", "Our DFT code, PBEsol+U single point, 2 runs (30 atoms, 4 k-points, spin-polarised): 33 s to 1.8 min each on 4 vCPUs (Intel Xeon).", "Our DFT code, PBEsol+U search for the lowest filling of the orbitals (30 atoms, 4 k-points, spin-polarised, light settings): 3.8 min on 4 vCPUs (Intel Xeon).", "Together these used 17 vCPU-hours."]}}